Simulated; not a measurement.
{"formula": "Sn4P3", "space_group": "R-3m", "property": "orbital make-up of the electronic states", "method": {"name": "r²SCAN, with Löwdin's projections of the states", "program": "our DFT code", "known_error": "In our tests on 61 crystals, our DFT code and VASP agreed within 0.05 eV on a centre and 1 point on a share nine times in ten, but another choice of orbitals often changes a share by 10 to 60% of itself, and typically moves a centre by 0.1 eV, or by 0.3 for an early metal's d and 0.7 for a metal's p."}, "notes": ["Our DFT code projects the states on free atoms' orbitals, made orthogonal by Löwdin's method, and our own script averages over energy, so counts and shares are approximate.", "A shell's centre is the mean energy of the middle 80% of its filled states, over all its element's atoms, and its marks are the means around their 10% and 90% points. Its count includes its share of the bonds, so a formally empty shell has one too.", "Energies are from the Fermi level, and states are counted down to −17 eV. A shell may have gaps between its marks, so its centre is a mean and needn't be a level. Weight in a distant band can pull a mark far out, and the centre too.", "Densities of states are of both spins, and are converged to about 5%, except beside narrow peaks and in dips. Those at the Fermi level are averaged over about 0.1 eV, so beside a steep edge they take in its tail.", "The rest of the states lies in shells that aren't named, such as most elements' outer s, or in no orbital, as between the atoms.", "These states are calculated without spin–orbit coupling, which would split Sn 5p.", "The remaining notes are on the crystal's structure and ground state.", "r²SCAN puts grey tin, the reference for Sn, about 0.1 eV per atom too far below white tin, the metal (against the real difference in Mehl et al., arXiv:2010.07168). So a metal's formation energy can be about 0.1 eV too high for each Sn atom, as our fit to measured intermetallics also finds, with a wide scatter. That changes its energy above the hull only where elemental Sn is a competing phase."], "values": {"filled_shells": {"Sn 5s": {"electrons_per_atom": 1.6, "centre_eV": -6.58, "lower_mark_eV": -11.0, "upper_mark_eV": -1.3}, "Sn 5p": {"electrons_per_atom": 2.1, "centre_eV": null, "lower_mark_eV": null, "upper_mark_eV": -1.0}, "P 3p": {"electrons_per_atom": 3.7, "centre_eV": -3.53, "lower_mark_eV": -7.5, "upper_mark_eV": -1.1}}, "states_at_the_fermi_level_per_eV_per_atom": 0.24, "mean_states_per_eV_per_atom_in_ranges_from_the_fermi_level": {"−1.5 to 0 eV": 0.37, "−0.3 to 0 eV": 0.31, "0 to 0.3 eV": 0.21, "0 to 1.5 eV": 0.3}, "shares_at_the_fermi_level_percent": {"P 3p": 37, "Sn 5p": 32, "Sn 5s": 23, "the rest": 7}, "states_at_the_fermi_level_per_eV_per_atom_of_its_element": {"Sn 5s": 0.098, "Sn 5p": 0.14, "P 3p": 0.21}}, "structure": {"cell": {"a": 3.987, "c": 35.571}, "sites": [["Sn", "6c", 0, 0, 0.1334], ["Sn", "6c", 0, 0, 0.2898], ["P", "3a", 0, 0, 0], ["P", "6c", 0, 0, 0.4289]], "relaxed_in": "r²SCAN", "starting_structure": "a calculated one from the Materials Project"}, "ground_state": {"method": "r²SCAN", "program": "our DFT code", "energy_above_hull_meV_per_atom": 35, "magnetic_order": "none"}, "notes_on_the_results": {"notes": ["Part of Sn 5p lies far down, among the s bands, which pull its lower mark down to −11.2 eV, and can pull its centre too, which comes out at −4.27 eV, so neither is given as a value.", "Within 1.5 eV of the Fermi level the density of states, per eV and atom and averaged over about 0.1 eV, is highest (0.54) at the lower end of that range. Within 1.5 eV of the Fermi level it is lowest (0.17) at +0.30 eV."]}, "run_times": {"this_property": ["Our DFT code, r²SCAN single point with density of states (7 atoms, 10×10×10 k-mesh, 19×19×19 k-mesh for the density of states): 23 s on 16 vCPUs (AMD EPYC)."]}}